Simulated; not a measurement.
{"formula": "AgInSe2", "space_group": "I-42d", "property": "a calculation that gave no result", "of": "the paramagnet's gap, local moments and mass enhancement, from its d electrons' repulsion", "method": {"name": "DFT+DMFT, starting from the crystal as relaxed in r²SCAN+rVV10", "program": "Quantum ESPRESSO 7.5", "settings": {"double_counting": "fixed", "kelvin": 600, "anion_u": true}, "in_general": "Dynamical mean-field theory solves open d shells' density–density repulsion by quantum Monte Carlo, without magnetic order, spin–orbit coupling or correlations between atoms. It starts from DFT, with a fixed U lowering anions' p levels. U is from linear response (±0.5 eV), and J 70% of the atom's. Gaps are mostly within 1 eV of measurement (Fe₂O₃'s is nearly doubled), γ within about threefold. Some Mott insulators stay metallic. Its bands are r²SCAN's, or PBEsol's if that loop fails, lets a d count run away or loses a high spin. In our tests its gaps on r²SCAN's and PBEsol's bands differed by up to about 0.8 eV, either way. On r²SCAN's its γ was lower in 9 of 10 metals, typically by 15%, and so further below measurement in 8. On r²SCAN's bands over a third of the high-spin oxides of Mn, Fe and Co didn't settle, and so got no values. On PBEsol's, the fluoride MnF₂'s gap is 2 to 4 eV too narrow. Quantum ESPRESSO gives the bands and U. TRIQS gives the orbitals and lattice sums, and w2dynamics the Monte Carlo, which TRIQS repeats. Our own scripts run the loop, fit the self-energy, and derive gaps, masses and γ."}, "notes": ["Its times may leave out other runs that it had begun."], "structure": {"cell": {"a": 6.124, "c": 11.774}, "sites": [["Ag", "4a", 0, 0, 0], ["In", "4b", 0, 0, 0.5], ["Se", "8d", 0.2556, 0.25, 0.125]], "relaxed_in": "r²SCAN+rVV10", "starting_structure": "a measured one from the Crystallography Open Database"}, "notes_on_the_results": {"notes": ["In PBEsol without spin, the d shell of Ag has under 0.25 states in the nearest 1.5 eV of the filled bands or of the empty ones. That is this method's cut-off, so it finds no open shell to correlate."]}, "run_times": {"this_calculation": ["Quantum ESPRESSO, PBEsol ground state with its orbital projections (8 atoms): 13 s on 16 vCPUs (Intel Xeon)."]}}